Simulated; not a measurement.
{"material": "amorphous As₃₅In₁₇Se₄₈", "nominal_atomic_percent": {"As": 35.0, "In": 17.0, "Se": 48.0}, "how_its_cells_were_made": "A learned potential (a NEP) cooled 6 melts of about 100 atoms (starting temperature 1200 K) at 0.7 K/ps, under 0.3 GPa, and another, PET-MAD, annealed them. VASP, in r²SCAN+rVV10 without spin, then relaxed each glass's atoms and volume at 0 K. The melts were cooled under a load, which was chosen to bring six trial glasses near their measured densities. So fast a quench leaves more disorder than a real glass has, and the composition may really crystallise or unmix.", "cell": "Number 1 of 6. One cell's values scatter about the glass's.", "atoms_in_the_cell": {"As": 35, "In": 17, "Se": 48}, "structure": {"method": "A learned potential's quench, last relaxed in r²SCAN+rVV10 by our DFT code.", "cubic_cell_side_angstrom": 14.067, "positions_angstrom": {"As": [[11.76, 7.76, 12.03], [12.87, 10.16, 1.49], [5.53, 4.85, 2.3], [9.5, 10.93, 7.56], [5.25, 8.85, 10.7], [6.11, 9.48, 1.13], [5.99, 11.14, 13.33], [9.36, 4.93, 2.43], [11.21, 11.18, 13.09], [8.44, 8.75, 8.1], [2.84, 7.3, 0.45], [1.53, 10.08, 4.03], [3.0, 9.3, 11.72], [2.53, 12.98, 6.57], [11.15, 5.46, 0.72], [11.46, 3.97, 12.81], [10.75, 8.72, 1.57], [13.51, 12.58, 2.29], [6.06, 13.27, 0.53], [0.28, 9.57, 13.56], [6.78, 12.44, 2.77], [14.05, 1.36, 6.9], [3.82, 10.75, 8.35], [5.61, 0.61, 11.3], [3.5, 11.0, 13.43], [3.06, 0.54, 8.34], [9.06, 3.63, 12.21], [4.86, 6.15, 13.65], [5.42, 0.06, 8.8], [9.98, 9.03, 13.33], [12.56, 13.45, 6.71], [12.85, 10.02, 11.65], [4.5, 11.74, 3.65], [3.65, 9.45, 1.31], [1.38, 0.53, 5.05]], "In": [[7.87, 9.57, 4.43], [1.8, 3.93, 1.35], [1.62, 13.65, 10.4], [2.1, 6.58, 8.68], [10.84, 6.05, 7.82], [12.27, 13.39, 10.41], [4.34, 1.19, 3.31], [10.97, 2.7, 8.49], [14.05, 1.44, 13.09], [7.48, 3.89, 9.18], [13.05, 8.91, 7.12], [6.38, 6.41, 5.65], [8.27, 1.66, 1.62], [3.95, 3.58, 7.26], [3.31, 3.5, 11.54], [12.38, 2.11, 2.33], [13.81, 4.88, 6.47]], "Se": [[13.67, 1.56, 10.42], [8.61, 5.58, 10.93], [10.53, 8.21, 9.19], [2.22, 3.91, 9.22], [8.77, 7.58, 5.99], [11.19, 10.38, 5.96], [8.32, 13.89, 13.94], [13.84, 8.67, 3.06], [12.76, 2.74, 5.39], [5.91, 2.98, 11.43], [6.9, 0.63, 3.67], [6.71, 7.68, 13.73], [12.22, 6.76, 5.67], [11.53, 13.72, 2.91], [2.83, 2.51, 4.97], [12.71, 4.57, 8.95], [0.86, 1.47, 1.63], [0.11, 12.82, 12.51], [14.04, 11.87, 4.5], [12.87, 4.73, 2.18], [1.49, 9.26, 6.24], [4.28, 8.35, 8.47], [13.62, 7.29, 13.53], [9.24, 10.39, 2.32], [5.71, 11.11, 9.78], [4.43, 2.92, 1.28], [2.09, 10.81, 10.04], [1.13, 4.02, 12.9], [10.11, 12.26, 11.26], [10.7, 0.17, 8.03], [6.17, 2.0, 7.61], [9.86, 2.78, 3.38], [9.3, 1.99, 10.45], [13.68, 12.17, 8.44], [2.21, 5.67, 6.19], [5.62, 5.57, 7.99], [4.75, 13.12, 5.64], [4.2, 6.14, 11.38], [9.23, 4.14, 7.1], [3.12, 13.18, 2.34], [7.6, 4.19, 0.9], [5.54, 8.33, 4.17], [11.48, 1.77, 13.8], [6.25, 4.06, 4.42], [2.64, 6.11, 2.56], [14.03, 7.81, 9.34], [7.85, 11.63, 6.02], [3.38, 0.73, 12.17]]}}, "density": {"method": "The volume that VASP's r²SCAN+rVV10 gave after the learned potential's quench.", "known_error": "It was about 4% under the measured density in 32 chalcogenide glasses and films.", "g_per_cm3": 4.99}, "thermal_conductivity": {"method": "Calculated by the harmonic theory of Allen and Feldman, in r²SCAN+rVV10 without spin, by our plane-wave PAW DFT code. That relaxed the cell's atoms again at its volume, to 0.003 eV/Å, and found its force constants by perturbation theory, at 300 eV and Γ. They were interpolated to 4×4×4 wavevectors, with the long-ranged forces of the Born charges. A mode's diffusivity sums its couplings to the others by the heat flux, and we gave that sum's delta function a Gaussian's standard deviation of 0.42 meV, which is four spacings of the lower half of the modes. The modes have Bose–Einstein statistics, and the structure is frozen at every temperature. Anharmonicity, the long free paths of sound waves, any electrons' heat and a film's interfaces are left out.", "known_error": "It usually reads low, and it failed its check on changes. For about 35 chalcogenide glasses and films at room temperature, it gave a median of about 0.75 of the measured value, and 0.6 to 1.15 for eight in ten. Most bulk selenides read about 0.7, as did Ge₂Sb₂Te₅, the best-measured film, while one laboratory's films and two Te-rich glasses mostly read high. It followed the changes among bulk Ge–Ga–Se glasses, but among like tellurides it did worse than assuming none. Other temperatures are unchecked, and many such glasses soften or crystallise below 600 K.", "at_300_k_w_per_m_k": 0.153, "along_x_y_and_z_at_300_k_w_per_m_k": [0.148, 0.169, 0.142], "by_temperature_w_per_m_k": {"100 K": 0.137, "150 K": 0.146, "200 K": 0.15, "250 K": 0.152, "300 K": 0.153, "400 K": 0.154, "500 K": 0.155, "600 K": 0.155}}, "dielectric_response": {"method": "Perturbation theory in r²SCAN+rVV10 by our DFT code, on one shifted k-point, with the ions' part from the harmonic modes at Γ. One soft mode can dominate that part in a cell.", "known_error": "These weren't checked against measurements, and defect levels in a quenched cell's gap can inflate them. In 99 chalcogenide cells the electronic constant was a median 6% above that of a method in VASP, and the static one 9%. In this cell, the program warned that the k-points may be too few for this response.", "electronic_dielectric_constant": 9.07, "static_dielectric_constant": 15.1, "mean_born_charges_e": {"As": 0.77, "In": 3.16, "Se": -1.68}}, "run_times": ["r²SCAN+rVV10 relaxation, perturbation theory with a field and Allen–Feldman sums in our DFT code (100 atoms): 974 s on 16 vCPUs (AMD EPYC)."]}